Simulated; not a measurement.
{"formula": "TlSb4F13", "space_group": "I-4", "property": "piezoelectric response", "method": {"name": "r²SCAN, from the Berry phases and stresses of strained cells, the Born charges and the vibrations at Γ, at 0 K", "program": "dft", "known_error": "In our tests of r²SCAN on three crystals like wurtzite, d₃₃ was 2 to 20% from the measured one, and a soft crystal's coefficients, or those whose electrons' and atoms' parts largely cancel, can be much further off."}, "notes": ["The coefficients are the independent ones of one domain, in Voigt's notation, with x along a and y in the plane of a and b. e is for a held strain, and d for a free crystal. Both change sign in the inverted crystal.", "The values leave out spin–orbit coupling.", "The remaining notes are on the crystal's structure and ground state.", "Without spin–orbit coupling, the gap in r²SCAN of a halide of Tl or Pb is typically about 10% too narrow."], "caution": "Some of these results are doubtful; see the notes after them.", "values": {"largest_longitudinal_e_C_per_m2": 0.72, "largest_longitudinal_d_pC_per_N": null, "largest_shear_d_pC_per_N": null, "size_of_hydrostatic_d_pC_per_N": 0.0, "largest_longitudinal_g_mV_m_per_N": 219, "largest_thickness_coupling_k2_percent": 6.1, "largest_shear_thickness_coupling_k2_percent": null, "largest_clamped_film_e31f_C_per_m2": null, "largest_harvesting_figure_GPa": null, "e_C_per_m2": {"e14": -0.14, "e15": -0.45, "e31": -0.93, "e36": 0.61}, "d_pC_per_N": null, "elastic_constants_GPa": {"C11": 32.2, "C12": 12.5, "C13": 16.9, "C33": 50.9, "C44": 10.0, "C66": 7.8, "C16": 4.7}}, "structure": {"cell": {"a": 9.559, "c": 6.564}, "sites": [["Tl", "2a", 0, 0, 0], ["Sb", "8g", 0.0218, 0.3003, 0.4958], ["F", "2c", 0, 0.5, 0.25], ["F", "8g", 0.0736, 0.8489, 0.6542], ["F", "8g", 0.0813, 0.3676, 0.904], ["F", "8g", 0.0993, 0.7653, 0.2774]], "relaxed_in": "r²SCAN", "starting_structure": "a measured one from the Crystallography Open Database"}, "ground_state": {"method": "r²SCAN", "program": "dft", "energy_above_hull_meV_per_atom": 0, "magnetic_order": "none"}, "notes_on_the_results": {"notes": ["Strain coefficients, for a free crystal, as calculated but too unsure to count: d₁₄ = −14.4, d₁₅ = −45.5, d₃₁ = −94.1 and d₃₆ = 193 pC/N.", "The longitudinal e is largest in size along (x, y, z) = (0.07, 0.81, 0.58), at +0.72 C/m². Of that, +0.01 comes from the electrons with the atoms held, and +0.71 from the atoms' shifts.", "A plate's most nearly longitudinal thickness vibration has a coupling k² of up to 6.1%, with the plate's normal along (x, y, z) = (0.13, 0.89, 0.44). Along it, the stiffness against stretching is 33 GPa. A shear thickness vibration's k² is too unsure to count as a result, since a small error in the forces would change it by more than a quarter.", "A clamped film's transverse coefficient e₃₁,f is too unsure to count as a result, since a small error in the forces would change it by more than a quarter.", "The strain coefficients d are too unsure to count one by one, since together they would change by more than a quarter with C₁₁, C₂₂, … C₆₆ each 1 GPa stiffer and the vibrations stiffer by their likely error. Most of that change comes from the vibrations, the lowest of which is at 33 cm⁻¹. So stiffened, the largest longitudinal d would be 35.3 pC/N and the largest shear coefficient would be 133 pC/N. A plate's largest voltage coefficient g is less sensitive, and is 219 mV m/N in size, with the field along (x, y, z) = (0.24, 0.89, 0.38). The crystal isn't polar, so an equal pressure on all sides gives no polarisation.", "Those oversensitive figures came out as follows: the shear k² 23.2%, e₃₁,f 1.30 C/m², e₃₁,f²/ε 5.7 GPa, the largest longitudinal d 62.4 pC/N and the largest shear coefficient 269.6 pC/N."]}, "run_times": {"this_property": ["r²SCAN DFPT Γ-point phonons, permittivity and Born charges with their ground state (18 atoms, 32 k-points, further k-points of its own for the field's response): 31 s on 16 vCPUs (AMD EPYC).", "r²SCAN single point with Berry-phase polarisation, 3 runs (18 atoms, 4×4×4 k-mesh): 19 to 30 s each on 4 vCPUs (AMD EPYC), summing to 79 s.", "r²SCAN single point with Berry-phase polarisation, 2 runs (18 atoms, 4×4×4 k-mesh): 11 to 17 s each on 16 vCPUs (AMD EPYC).", "Together these used 21 vCPU-minutes."]}}